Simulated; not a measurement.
{"material": "amorphous In₉₀Sn₁₀ oxide", "family": "amorphous oxide semiconductors", "design": {"base": "In", "second": "Sn", "second_percent": 10, "third": null, "third_percent": 0, "fourth": null, "fourth_percent": 0}, "nominal_atomic_percent": {"In": 35.29, "O": 60.78, "Sn": 3.92}, "method": "One cell of this glass, which learned potentials quenched from the melt and DFT then relaxed. One cell's values scatter about the glass's. Springs kept the hot anions from pairing. So fast a quench leaves more disorder than a real glass has, and the composition may really crystallise or unmix. VASP then calculated the cells in r²SCAN+rVV10 at one k-point, without spin. A cell counts as relaxed if no force is over 0.15 eV/Å. A learned potential proposes how the ions follow a strain or a field, and directions in which it slides are pinned. That can leave one cell's modulus a fifth too high. The moduli are Voigt's averages, an upper bound. Neighbours are counted within 1.32 times the cation's usual distance to its three nearest anions, and their means are over the cations. The mean bond length averages each kind of bond's median. The formation energy is from the elements' crystals and molecules, whose runs had their own cutoff and k-meshes, with no correction. The electrons' responses are plain r²SCAN's. ε∞ is from our DFT code, by perturbation theory on a 3×3×3 mesh, with the cells as VASP had relaxed them. The ions' part of κ is VASP's, with Born charges from a finite field at one k-point. The spectrum is VASP's, of independent electrons on a 3×3×3 mesh, with the empty bands raised by HSE06's shift. Tauc's line is fitted where α is 30,000 to 200,000 per cm, and no gap is given where it ends well below the cells' lowest transitions. The index is at 633 nm, from our DFT code's ε∞, with that spectrum's dispersion.", "check_against_measurements": {"summary": "Against measurements on dense films and bulk glasses of oxides and oxynitrides, this method's mean error, and its root-mean-square error in a change, were: density 1% low and 5% (45 cases); Young's modulus 18% low and 21% (29 cases); index 1% high and 3% (34 cases); dielectric constant κ 3% low and 37% (76 cases); Tauc gap 13% low and 23% (31 cases, and 1 with no value). Over amorphous materials of all sorts, they were 1% high and 2% for 50 bond lengths, and 1% high and 13% for 53 coordination numbers. No formation energy or thermal conductivity was compared. Those cases had ε∞ from VASP's finite field at one k-point, so the index and κ with our DFT code's ε∞ haven't been compared with measurements.", "properties": {"density": {"bar": "met", "least_change_taken_as_resolved": "12%"}, "Young's modulus": {"bar": "missed, with an error in a change of 21% (23% among films), against a bar of 11% and 64% for predicting no change", "least_change_taken_as_resolved": "26%"}, "refractive index": {"bar": "missed, with an error in a change of 4.1% among films, against a bar of 3.5% and 19% for predicting no change", "least_change_taken_as_resolved": "7%"}, "dielectric constant κ": {"bar": "missed, with an error in a change of 37% (45% among films), against a bar of 15% and 90% for predicting no change", "least_change_taken_as_resolved": "57%"}, "mean bond length": {"bar": "missed, with an error in a change of 2.7% among films, against a bar of 2% and 22% for predicting no change", "least_change_taken_as_resolved": "4%"}, "mean coordination number": {"bar": "missed, with an error in a change of 13% (15% among films), against a bar of 10% and 69% for predicting no change", "least_change_taken_as_resolved": "17%"}}}, "atoms_in_the_cell": {"In": 36, "O": 62, "Sn": 4}, "density_g_per_cm3": 6.793, "youngs_modulus_gpa": 107.156, "mean_coordination": 5.65, "mean_bond_length_angstrom": 2.141, "formation_energy_ev_per_atom": -1.773, "static_dielectric_constant": 14.807, "refractive_index": 2.203, "bulk_modulus_gpa": 117.305, "shear_modulus_gpa": 39.754, "electronic_dielectric_constant": 4.495, "hse06_gap_between_levels_at_gamma_ev": 2.084, "failures": [], "structure_from_the_learned_potential": {"cubic_cell_side_angstrom": 11.13, "positions_angstrom": {"In": [[6.526, 4.183, 9.711], [8.13, 1.027, 5.044], [7.324, 9.762, 2.589], [0.636, 7.868, 8.847], [5.592, 5.731, 6.75], [4.397, 10.434, 1.559], [2.312, 10.193, 5.032], [3.257, 10.818, 8.077], [10.912, 3.871, 4.249], [3.735, 1.744, 3.474], [3.79, 2.421, 9.807], [4.013, 4.421, 1.513], [3.275, 7.485, 6.369], [0.737, 11.055, 10.02], [0.991, 10.038, 2.106], [10.929, 1.107, 6.739], [9.95, 9.489, 5.289], [8.193, 6.932, 4.243], [6.371, 1.621, 1.518], [9.008, 6.006, 9.381], [6.594, 6.94, 1.051], [0.845, 3.561, 9.001], [9.713, 8.283, 0.694], [8.901, 1.941, 9.413], [4.36, 7.165, 3.378], [0.858, 7.232, 3.807], [5.478, 1.967, 6.549], [9.171, 4.442, 1.193], [6.041, 9.39, 5.92], [3.354, 8.306, 10.476], [9.626, 1.021, 1.821], [8.136, 3.813, 6.727], [6.137, 0.182, 9.954], [2.533, 3.817, 6.16], [0.85, 2.731, 1.319], [10.881, 6.089, 6.531]], "O": [[4.609, 1.121, 0.268], [2.385, 0.989, 9.516], [7.12, 8.913, 7.673], [2.751, 3.534, 8.231], [7.835, 9.053, 4.624], [11.038, 5.302, 8.465], [1.455, 4.086, 10.96], [7.951, 0.579, 2.972], [8.149, 7.851, 2.088], [7.033, 2.819, 5.055], [4.675, 4.064, 10.699], [0.609, 0.626, 0.863], [0.026, 4.768, 2.092], [5.445, 8.594, 2.278], [10.958, 1.641, 8.903], [2.569, 11.099, 3.197], [2.844, 6.118, 1.878], [10.548, 9.33, 10.058], [3.75, 5.434, 5.788], [9.765, 7.518, 8.092], [10.098, 7.409, 4.958], [4.883, 1.118, 8.391], [5.338, 7.555, 5.279], [4.907, 9.589, 9.487], [2.03, 9.447, 9.166], [9.848, 2.571, 0.281], [8.186, 11.067, 9.423], [1.662, 0.102, 6.677], [5.627, 5.702, 2.516], [7.628, 5.369, 0.009], [0.652, 2.958, 6.028], [8.845, 1.859, 7.026], [8.565, 3.989, 8.84], [5.285, 0.408, 3.051], [2.633, 3.034, 2.301], [3.904, 9.672, 6.389], [10.204, 6.274, 0.008], [5.243, 3.151, 2.74], [5.143, 7.184, 10.753], [6.937, 6.095, 8.492], [8.472, 5.293, 3.023], [3.759, 2.257, 5.467], [6.062, 3.74, 7.542], [6.994, 5.436, 5.21], [6.594, 10.643, 0.809], [7.791, 3.048, 2.069], [10.08, 10.144, 7.274], [4.517, 7.15, 8.005], [0.58, 9.383, 4.112], [1.809, 6.923, 10.295], [6.984, 2.176, 10.391], [10.06, 0.392, 4.913], [9.568, 4.746, 5.623], [10.798, 2.26, 3.01], [1.052, 5.437, 4.87], [6.443, 0.246, 5.93], [7.968, 8.139, 10.176], [2.755, 8.02, 4.33], [2.716, 9.453, 0.946], [0.463, 7.724, 1.807], [1.277, 7.541, 6.898], [9.906, 10.046, 1.824]], "Sn": [[1.062, 5.972, 0.766], [6.085, 7.88, 9.089], [6.84, 4.168, 3.508], [8.893, 9.354, 8.673]]}}, "structure_relaxed_by_dft": {"cubic_cell_side_angstrom": 11.103, "positions_angstrom": {"In": [[6.503, 4.173, 9.688], [8.106, 1.019, 5.035], [7.275, 9.749, 2.589], [0.627, 7.844, 8.824], [5.579, 5.72, 6.727], [4.364, 10.412, 1.547], [2.304, 10.169, 5.013], [3.247, 10.791, 8.059], [10.886, 3.852, 4.237], [3.738, 1.731, 3.467], [3.766, 2.425, 9.789], [4.007, 4.408, 1.517], [3.259, 7.477, 6.356], [0.732, 11.021, 9.996], [0.985, 10.007, 2.095], [10.902, 1.099, 6.727], [9.928, 9.463, 5.272], [8.162, 6.929, 4.223], [6.362, 1.62, 1.509], [8.99, 5.983, 9.357], [6.579, 6.926, 1.043], [0.847, 3.544, 8.969], [9.683, 8.262, 0.703], [8.882, 1.934, 9.397], [4.348, 7.146, 3.37], [0.857, 7.205, 3.793], [5.457, 1.968, 6.541], [9.158, 4.436, 1.185], [6.023, 9.371, 5.905], [3.345, 8.276, 10.438], [9.599, 1.021, 1.823], [8.113, 3.804, 6.716], [6.117, 0.183, 9.923], [2.52, 3.827, 6.132], [0.865, 2.715, 1.313], [10.848, 6.075, 6.512]], "O": [[4.575, 1.129, 0.285], [2.366, 0.998, 9.485], [7.098, 8.89, 7.658], [2.757, 3.545, 8.204], [7.815, 9.049, 4.619], [11.013, 5.292, 8.447], [1.48, 4.069, 10.929], [7.925, 0.583, 2.963], [8.121, 7.843, 2.096], [7.015, 2.813, 5.041], [4.663, 4.061, 10.68], [0.618, 0.623, 0.86], [0.039, 4.756, 2.09], [5.414, 8.572, 2.255], [10.928, 1.629, 8.882], [2.569, 11.071, 3.174], [2.841, 6.11, 1.881], [10.515, 9.297, 10.04], [3.745, 5.433, 5.752], [9.725, 7.495, 8.059], [10.067, 7.382, 4.942], [4.867, 1.122, 8.382], [5.349, 7.534, 5.255], [4.893, 9.565, 9.466], [2.022, 9.416, 9.135], [9.841, 2.566, 0.272], [8.161, 11.042, 9.385], [1.661, 0.105, 6.658], [5.627, 5.686, 2.518], [7.605, 5.351, 0.013], [0.648, 2.947, 6.024], [8.817, 1.848, 7.016], [8.547, 3.973, 8.826], [5.286, 0.381, 3.051], [2.621, 3.045, 2.331], [3.898, 9.649, 6.374], [10.182, 6.256, 0.006], [5.238, 3.136, 2.737], [5.121, 7.148, 10.725], [6.925, 6.08, 8.464], [8.472, 5.286, 3.015], [3.744, 2.261, 5.453], [6.036, 3.735, 7.534], [6.987, 5.423, 5.2], [6.585, 10.616, 0.789], [7.791, 3.04, 2.065], [10.074, 10.111, 7.261], [4.494, 7.128, 7.993], [0.575, 9.36, 4.097], [1.805, 6.895, 10.261], [6.963, 2.171, 10.372], [10.039, 0.393, 4.898], [9.549, 4.72, 5.613], [10.783, 2.244, 3.005], [1.06, 5.413, 4.863], [6.426, 0.249, 5.939], [7.939, 8.115, 10.164], [2.747, 8.004, 4.319], [2.69, 9.428, 0.922], [0.462, 7.707, 1.794], [1.262, 7.534, 6.87], [9.882, 10.023, 1.82]], "Sn": [[1.068, 5.952, 0.76], [6.066, 7.855, 9.07], [6.839, 4.158, 3.5], [8.869, 9.328, 8.65]]}}, "run_times": ["melt and quench on the learned potential PET-MAD-S 1.6, 6 runs (102 atoms): 3,365 to 5,942 s each on 16 vCPUs (AMD EPYC, Intel Xeon).", "r²SCAN response to a field in our DFT code, 4 runs (102 atoms): 28 to 34 s each on one H100."]}